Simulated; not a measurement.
{"series": "Exchange of Me in AsMe3 with a co-reactant, in the gas", "what_changes": "the co-reactant", "about": "These values are gathered from the members' own records, and the series may have further members that aren't given here. A pair of members is compared in the methods that have both. The methods disagree on it if two put it in opposite orders, each by more than any stated margin, and it's otherwise too close to tell if one is within that margin. Signs are counted likewise. A percentage is null where the mean size is within the margin. Agreement between methods doesn't show that they're right.", "quantities": [{"quantity": "the reaction's enthalpy at 298 K, in kJ/mol", "methods_and_checks": ["Single points, in Gaussian bases, on PBE0-D3(BJ) structures, with shared vibrational and spin–orbit terms. CCSD(T) is in a triple-zeta basis, with MP2's correction to quadruple zeta. A member may never have been made. The check that follows covers only the members that are marked as within it. On 30 measured exchange enthalpies (nearly all the mean, per ligand, of replacing all of a centre's halides, methyls or hydrides with HF or water), ωB97M-V is off by a mean of 5 kJ/mol (11%), and passes the marks that were set beforehand."], "members": [{"member": "HF, which leaves F on the centre and gives H–Me", "note": "It's within the check.", "ωB97M-V": -58.6, "PBE0-D3(BJ)": -50.0, "r²SCAN-D4": -62.6, "ωB97M(2)": -55.5, "CCSD(T)": -44.9}, {"member": "NH3, which leaves NH2 on the centre and gives H–Me", "ωB97M-V": -8.1, "PBE0-D3(BJ)": -5.4, "r²SCAN-D4": -9.1, "ωB97M(2)": -8.4, "CCSD(T)": -5.5}, {"member": "H2O, which leaves OH on the centre and gives H–Me", "ωB97M-V": -27.1, "PBE0-D3(BJ)": -21.7, "r²SCAN-D4": -31.3, "ωB97M(2)": -27.3, "CCSD(T)": -21.4}], "agreement": {"margin": 4.0, "all methods": {"on_each_member's_sign": {"agree": 3, "disagree": 0}, "on_each_pair's_order": {"agree": 3, "disagree": 0}}, "PBE0-D3(BJ) against ωB97M-V": {"on_each_member's_sign": {"agree": 3, "disagree": 0}, "on_each_pair's_order": {"agree": 3, "disagree": 0}, "mean_difference": 5.57, "mean_absolute_difference_as_percent_of_the_mean_size": 17.8, "mean_absolute_difference_in_changes_between_members_as_percent_of_their_mean_size": 11.7}, "r²SCAN-D4 against ωB97M-V": {"on_each_member's_sign": {"agree": 3, "disagree": 0}, "on_each_pair's_order": {"agree": 3, "disagree": 0}, "mean_difference": -3.07, "mean_absolute_difference_as_percent_of_the_mean_size": 9.8, "mean_absolute_difference_in_changes_between_members_as_percent_of_their_mean_size": 6.3}, "ωB97M(2) against ωB97M-V": {"on_each_member's_sign": {"agree": 3, "disagree": 0}, "on_each_pair's_order": {"agree": 3, "disagree": 0}, "mean_difference": 0.867, "mean_absolute_difference_as_percent_of_the_mean_size": 3.8, "mean_absolute_difference_in_changes_between_members_as_percent_of_their_mean_size": 6.7}, "CCSD(T) against ωB97M-V": {"on_each_member's_sign": {"agree": 3, "disagree": 0}, "on_each_pair's_order": {"agree": 3, "disagree": 0}, "mean_difference": 7.33, "mean_absolute_difference_as_percent_of_the_mean_size": 23.5, "mean_absolute_difference_in_changes_between_members_as_percent_of_their_mean_size": 22.0}}}, {"quantity": "the saddle point's enthalpy over the separate reactants at 298 K, in kJ/mol", "methods_and_checks": ["Single points, in Gaussian bases, on PBE0-D3(BJ) structures, with shared vibrational and spin–orbit terms. CCSD(T) is in a triple-zeta basis, with MP2's correction to quadruple zeta. A member may never have been made. The check that follows covers only the members that are marked as within it. A check on 9 measured activation energies (of β-hydride elimination from alkyls of B, Al and Ga, and of the decay of SiH4, Si2H6 and GeH4) missed its marks, as only 5 gave a saddle in PBE0. With ωB97M-V added for such saddles, 9 of the same cases give one, and ωB97M-V is off by a mean of 10 kJ/mol (6.3%), and most on Si2H6, whose saddle lies under its products. Its changes between like molecules are 83% off, and too few are clear for a verdict. Any complex of the two reactants isn't calculated here. Where a Lewis acid meets a base such as NH3 or H2O, the barrier from their complex can be higher by 100 kJ/mol or more."], "members": [{"member": "HF, which leaves F on the centre and gives H–Me", "ωB97M-V": 193.6, "PBE0-D3(BJ)": 189.3, "r²SCAN-D4": 175.6, "ωB97M(2)": 203.4, "CCSD(T)": 214.6}, {"member": "NH3, which leaves NH2 on the centre and gives H–Me", "ωB97M-V": 255.9, "PBE0-D3(BJ)": 242.9, "r²SCAN-D4": 239.8, "ωB97M(2)": 261.9, "CCSD(T)": 263.4}, {"member": "H2O, which leaves OH on the centre and gives H–Me", "ωB97M-V": 249.5, "PBE0-D3(BJ)": 239.5, "r²SCAN-D4": 228.5, "ωB97M(2)": 257.6, "CCSD(T)": 261.7}], "agreement": {"margin": 4.0, "all methods": {"on_each_member's_sign": {"agree": 3, "disagree": 0}, "on_each_pair's_order": {"agree": 2, "disagree": 0, "too_close_to_tell": 1}}, "PBE0-D3(BJ) against ωB97M-V": {"on_each_member's_sign": {"agree": 3, "disagree": 0}, "on_each_pair's_order": {"agree": 2, "disagree": 0, "too_close_to_tell": 1}, "mean_difference": -9.1, "mean_absolute_difference_as_percent_of_the_mean_size": 3.9, "mean_absolute_difference_in_changes_between_members_as_percent_of_their_mean_size": 14.0}, "r²SCAN-D4 against ωB97M-V": {"on_each_member's_sign": {"agree": 3, "disagree": 0}, "on_each_pair's_order": {"agree": 3, "disagree": 0}, "mean_difference": -18.4, "mean_absolute_difference_as_percent_of_the_mean_size": 7.9, "mean_absolute_difference_in_changes_between_members_as_percent_of_their_mean_size": 7.9}, "ωB97M(2) against ωB97M-V": {"on_each_member's_sign": {"agree": 3, "disagree": 0}, "on_each_pair's_order": {"agree": 3, "disagree": 0}, "mean_difference": 7.97, "mean_absolute_difference_as_percent_of_the_mean_size": 3.4, "mean_absolute_difference_in_changes_between_members_as_percent_of_their_mean_size": 6.1}, "CCSD(T) against ωB97M-V": {"on_each_member's_sign": {"agree": 3, "disagree": 0}, "on_each_pair's_order": {"agree": 2, "disagree": 0, "too_close_to_tell": 1}, "mean_difference": 13.6, "mean_absolute_difference_as_percent_of_the_mean_size": 5.8, "mean_absolute_difference_in_changes_between_members_as_percent_of_their_mean_size": 21.7}}}]}